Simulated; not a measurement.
{"step": "(Cp)* → CHCHCHCHCH*", "abbreviations": {"Cp": "cyclopentadienyl, C5H5"}, "face": "Rh(100)", "about": "Part of a network of reactions for the thermal atomic layer deposition of Rh on itself. The slab was cut from the crystal at rev-vdW-DF2's lattice (a = 3.811 Å), and is 7.6 Å thick, with its lowest 60% of atoms held. In rev-vdW-DF2 its surface energy is 14% above that of the lowest face that was tried, (111). In rev-vdW-DF2's tests of this slab with Cl, CO and an adatom, a finer k-mesh than the energies' moved an energy of adsorption by up to 0.01 eV (0.6%), a wider cell (where the site was the same) by 0.007 eV (0.4%), and more held layers by 0.02 eV (1.1%), where the percentages are of those energies' mean size.", "method": "Plane-wave PAW DFT in our DFT code. rev-vdW-DF2 made the structures and vibrations, from starts that learned potentials proposed, and r²SCAN+rVV10, optB88-vdW and RPBE are single points on those structures. optB88-vdW is close kin to rev-vdW-DF2, so their agreement shows little, and RPBE has no dispersion, so it binds large fragments too weakly. A star marks what is adsorbed. Each fragment is alone in its cell on a clean face, where a film that grows is crowded and rough. Energies are electronic, with no zero-point energy unless they say so. The slab is Rh80, with its lowest 48 atoms held, in a cell of 1.16 nm² by 25 Å, with a dipole correction. Its k-mesh is 2×2 shifted for structures and 3×3 for energies, which are extrapolated from a Gaussian smearing of 0.2 eV. Each energy had a search for lower electronic states. rev-vdW-DF2's also tested for a magnet, and the other methods have spin only where it found one. Wavenumbers are with the slab held still, so by the reduced mass the stretch of a bond to one of its atoms is too low, by up to about half where that atom is much the lighter. Reactants and products are each at their lowest found, and apart, from runs that aren't among those timed here. Atoms count as bonded within 1.22 times the sum of their covalent radii plus 0.1 Å, and hollows of different stacking aren't told apart.", "search": "The learned potential PET-MAD began 18 scans and 40 guesses with the bonds half made, and refined the lowest, which it also tried at 24 other places. Another learned potential climbed from 32 copies of the lowest tops. DFT tried 1 of the lowest paths, and a lower one may exist. Moves between sites and conformers are taken to be faster than the step. One calculator jumped between all these structures, which is the likely cause of any warning on its trajectory's energy.", "known_errors": ["Against 15 barriers of small molecules on Ru, Rh, Ir and NiAl, derived from measurements (three are those of functionals that match molecular beams, one of them RPBE), the mean absolute error was 0.41 eV (46% of the mean size) in rev-vdW-DF2, 0.50 (55%) in r²SCAN+rVV10, 0.35 (39%) in optB88-vdW and 0.16 (18%) in RPBE. On average rev-vdW-DF2 put the 7 from the gas 0.56 eV (77%) too low, the 5 splittings on the surface 0.29 eV (31%) too low and the 3 recombinations 0.28 eV (22%) too high. In rev-vdW-DF2, 29 differences between them of over 0.2 eV (0.87 on average) were 58% off, and 86% had the right sign. So rev-vdW-DF2 missed our pass mark (0.2 eV and 25%, with differences under 50% off and 85% right in sign). RPBE met it. Trends between faces are barely tested. No measured case had a halogen, a precursor or a large ligand, or was on Mo or a silicide.", "A random 162 steps were searched again on PET-MAD alone, about three times as hard and from another seed. In rev-vdW-DF2 its top was over 0.1 eV lower (about 14% of a typical barrier) in 24, and that much higher in 11. Only 10 of the lower ones were converged saddles that lead to the products, and those were at most 0.5 eV lower.", "As a test of the program alone, VASP made r²SCAN+rVV10 single points on the same structures for 1099 steps of smaller fragments without spin. Its barriers differed from our DFT code's by a mean 0.004 eV (0.6% of their mean size), and by at most 0.03."], "outcome": "The top is a saddle that was converged on DFT's forces, with a negative curvature along its mode. DFT relaxations from its two sides gave the structures before and after it. Those could stop at 0.05 eV/Å, so either may be a shelf and no true minimum.", "top_above_the_reactants_eV": {"rev-vdW-DF2": 1.02, "r²SCAN+rVV10": 1.01, "optB88-vdW": 1.06, "RPBE": 1.07, "range": "0.06 eV, 6% of their mean size (0.05 eV without RPBE)"}, "reaction_energy_eV": {"rev-vdW-DF2": 0.54, "r²SCAN+rVV10": 0.43, "optB88-vdW": 0.61, "RPBE": 0.67, "range": "0.24 eV, 43% of their mean size (0.18 eV without RPBE)", "signs": "agree"}, "rates": {"about": "By transition-state theory, at kT/h over the highest in free energy of the top and the two sides, with no tunnelling, diffusion or count of equivalent paths. Where two fragments meet, a constant is per site, and is to be multiplied by both coverages. The adsorbate's atoms vibrate harmonically on a rigid slab, with imaginary modes and those under 50 cm⁻¹ raised to that, which understates the entropy of what is loosely bound.", "°C": [200, 300, 400], "forward": {"rev-vdW-DF2_zero_point_change_to_the_top_eV": -0.06, "rev-vdW-DF2_prefactor_over_the_top_at_300_°C_per_s": "2.1e+12", "log10_rate_constant_per_s": {"rev-vdW-DF2": [2.1, 3.9, 5.2], "r²SCAN+rVV10": [2.1, 3.9, 5.2], "optB88-vdW": [1.7, 3.6, 4.9], "RPBE": [1.6, 3.5, 4.8], "range": [0.5, 0.4, 0.4], "range_without_RPBE": [0.4, 0.3, 0.3]}}, "backward": {"rev-vdW-DF2_zero_point_change_to_the_top_eV": 0.04, "rev-vdW-DF2_prefactor_over_the_top_at_300_°C_per_s": "6.9e+12", "log10_rate_constant_per_s": {"rev-vdW-DF2": [7.3, 8.3, 9.0], "r²SCAN+rVV10": [6.1, 7.3, 8.1], "optB88-vdW": [7.6, 8.5, 9.2], "RPBE": [8.2, 9.0, 9.6], "range": [2.1, 1.7, 1.5], "range_without_RPBE": [1.5, 1.2, 1.1]}}}, "in_rev-vdW-DF2": {"apart": {"(Cp)*": "C to 1 Rh (×5)", "CHCHCHCHCH*": "C to 2 Rh (×5); H to 1 Rh"}, "along_the_path": {"before": {"eV_against_the_top_on_the_structures_mesh": -0.99, "parting_C1–C3_Å": 1.44, "bonded": "C to 1 Rh (×5)"}, "top": {"eV_against_the_top_on_the_structures_mesh": 0.0, "parting_C1–C3_Å": 2.03, "bonded": "C to 2 Rh (×2); C to 1 Rh (×3)"}, "after": {"eV_against_the_top_on_the_structures_mesh": -0.43, "parting_C1–C3_Å": 2.67, "bonded": "C to 2 Rh (×2); C to 1 Rh (×3)"}}, "at_the_top": {"bonds_to_the_slab_Å": {"C1–Rh(s)": [2.09, 2.17], "C3–Rh(s)": [2.09, 2.17], "C5–Rh(s)": [2.15], "C7–Rh(s)": [2.12], "C9–Rh(s)": [2.15]}, "own_bonds_Å": {"C3–C5": 1.44, "C5–C7": 1.46, "C1–C9": 1.44, "C7–C9": 1.46}, "bader_charge_e": -0.33, "bader_charges_e": {"C1": -0.21, "C3": -0.21, "C5": -0.06, "C7": -0.08, "C9": -0.06}, "work_function_eV": {"clean": 5.37, "with_it": 4.64}, "d_band_centre_of_the_bonded_atoms_when_clean_eV": -1.69, "largest_move_of_a_slab_atom_Å": 0.2, "wavenumbers_cm-1": "402i 107 178 223 375 393 466 508 551 577 723 749 761 814 841 893 922 951 1050 1053 1147 1150 1286 1305 1338 3009 3010 3027 3035 3045", "structure_Å": "C1 0.00 0.00 1.75; H2 0.14 0.93 2.32; C3 1.43 -1.43 1.75; H4 2.36 -1.29 2.32; C5 0.58 -2.54 2.07; H6 0.96 -3.36 2.70; C7 -0.86 -2.30 2.05; H8 -1.52 -2.95 2.64; C9 -1.11 -0.85 2.07; H10 -1.92 -0.47 2.70; Rh(s) -1.41 -0.06 0.10; Rh(s) 1.38 -0.05 0.19; Rh(s) 1.37 -2.84 0.10; Rh(s) -1.35 -2.78 0.05"}}, "run_times": ["a search for a fragment's poses with the learned potential PET-MAD (90 atoms): 1,056 s on 16 vCPUs (Intel Xeon).", "a search for a step's saddles with the learned potential PET-MAD (90 atoms): 814 s on 16 vCPUs (Intel Xeon).", "rev-vdW-DF2 search for a saddle and its ends in our DFT code, with the learned potential PET-MAD choosing the steps (90 atoms): 734 s on 16 vCPUs (Intel Xeon).", "rev-vdW-DF2 relaxation of a slab in our DFT code (80 atoms): 67 s on 16 vCPUs (Intel Xeon).", "rev-vdW-DF2 single point on a slab in our DFT code, with a search for lower electronic states, 3 runs (80 to 90 atoms): 36 to 549 s each on 16 vCPUs (AMD EPYC, Intel Xeon).", "r²SCAN+rVV10 single point on a slab in our DFT code, with a search for lower electronic states, 2 runs (80 to 90 atoms): 157 to 504 s each on 16 vCPUs (AMD EPYC, Intel Xeon).", "optB88-vdW single point on a slab in our DFT code, with a search for lower electronic states, 2 runs (80 to 90 atoms): 98 to 129 s each on 16 vCPUs (Intel Xeon).", "RPBE single point on a slab in our DFT code, with a search for lower electronic states, 2 runs (80 to 90 atoms): 153 to 276 s each on 16 vCPUs (Intel Xeon).", "searches for saddles and their ends with a learned potential, and not DFT (90 atoms): 20 s on one shared H100.", "rev-vdW-DF2 force constants of an adsorbate by finite differences in our DFT code, 2 runs (90 atoms): 786 to 1,889 s each on 16 vCPUs (AMD EPYC, Intel Xeon)."]}